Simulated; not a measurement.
{"formula": "NaEuPO4", "space_group": "Cmcm", "property": "magnetic ordering temperature, exchange couplings and magnons", "method": {"name": "r²SCAN+U (U = 5.4 eV on Eu) linear response, with a classical Monte Carlo", "program": "The DFT code and UppASD 6.0.2", "known_error": "It gave 0.5 to 2.9 times the measured one, and came within a quarter for none."}, "notes": ["These values belong to the calculated collinear order, which may well not be the real one, and another order would have others.", "The spins are turned slightly, with all the electrons free to relax, and the energy is mapped on E = −Σ J e·e over pairs of unit vectors, so a positive J favours parallel spins.", "The Curie–Weiss temperature is much rougher than an ordering temperature, and can have the wrong sign where couplings compete.", "A coupling's neighbours are the number of such pairs that an atom of its first site has, on average.", "With the same couplings, quantum spins S would have mean-field and Curie–Weiss temperatures (S + 1)/S times as large as these classical ones.", "The model leaves out the spins' dipolar energy, which matters where they order at a few kelvin.", "With a U the couplings and magnons may still be too strong. Classical spins order too low, which can hide that in the temperature.", "The remaining notes are on the crystal's structure and ground state.", "r²SCAN can make the volume of a compound of divalent Eu 5% too small.", "r²SCAN puts europium's filled 4f states too high, so the real gap may be much wider than r²SCAN's.", "r²SCAN can choose the wrong magnetic order, or give one to a crystal that really has none."], "caution": "The crystal's structure or ground state is in some doubt; see the notes after the results.", "values": {"curie_temperature_K": 3.5, "mean_field_temperature_K": 11, "curie_weiss_temperature_K": 11, "model_keeps_the_order": true, "magnon_bandwidth_meV": 1.7, "spin_wave_stiffness_meV_Å2": 0.84, "exchange_stiffness_pJ_per_m": 0.02, "mean_spins_with_what_they_induce_μB": {"Eu": 7.0}, "chief_couplings": [{"pair": "Eu–Eu", "distance_Å": 3.64, "neighbours": 2, "J_meV": 1.37}, {"pair": "Eu–Eu", "distance_Å": 5.46, "neighbours": 4, "J_meV": 0.03}]}, "structure": {"cell": {"a": 5.823, "b": 9.228, "c": 7.28}, "sites": [["Na", "4c", 0, 0.3225, 0.25], ["Eu", "4a", 0, 0, 0], ["P", "4c", 0, 0.6464, 0.25], ["O", "8f", 0, 0.2606, 0.5758], ["O", "8g", 0.2154, 0.5455, 0.25]], "relaxed_in": "r²SCAN", "starting_structure": "a calculated one from the Open Quantum Materials Database"}, "ground_state": {"method": "r²SCAN", "program": "dft", "energy_above_hull_meV_per_atom": 58, "magnetic_order": "ferromagnetic", "kind_of_order_is_decided_in_this_method": false}, "notes_on_the_results": {"notes": ["Europium's couplings are weak, so they can be sensitive to the PAW data, to the U, and to the orbitals on which that acts, which here are orthogonalised pseudo-atomic ones.", "In this calculation it is an insulator.", "All of one atom's couplings add up to: Eu +2.90 meV. The model fades them out between 7 and 14 Å, and each sum is of the faded ones, though the chief couplings are given whole.", "In the model this order is stable against every small turn, so no spiral, canting or other order lies lower.", "The magnons are from linear spin-wave theory without anisotropy. Their stiffness is the geometric mean of three principal values that run from 0.31 to 5.3 meV Å².", "The response is on a k-mesh of 120 points, with a smearing of 0.05 eV.", "The remaining notes are on the crystal's structure and ground state.", "Another structure of this formula, one built by analogy with a form of NaSrPO₄, in space group Pnma, lies 40 meV per atom below the crystal.", "The magnetic order is undecided, since the lowest states are too close to rank with confidence.", "The gap depends on the order: in r²SCAN and on the same k-points, another state, with opposed spins and no net moment, has a gap that is 0.11 eV wider."]}, "run_times": {"this_property": ["r²SCAN+U single point (14 atoms, 96 k-points, spin-polarised, light settings): 27 s on 4 vCPUs (Intel Xeon).", "r²SCAN+U single point with exchange couplings (14 atoms, 120 k-points, spin-polarised): 12 min on 4 vCPUs (Intel Xeon).", "UppASD, classical Heisenberg Monte Carlo temperature scan with the model's ground state and spin waves (2 spins and 108 couplings per cell, supercells of some thousands of spins): 63 s on 2 vCPUs (Intel Xeon).", "Together these used 50 vCPU-minutes."]}}